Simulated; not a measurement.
{"formula": "C14H12N2O4", "space_group": "P-1", "property": "effective masses", "method": {"name": "r²SCAN+rVV10 without spin–orbit coupling or phonons, as the bare bands' conductivity masses, averaged over each edge's carriers at 300 K", "program": "The DFT code and BoltzTraP2 26.3.1"}, "notes": ["A carrier's mass is the harmonic mean over directions.", "The distance to the next band is the least at one k-point, among the states within 0.1 eV of the edge.", "A density-of-states mass gives the effective density of states at 300 K, and can lie under the conductivity mass where a band isn't parabolic.", "Values are capped at 50 mₑ. A heavier mass is only rough, and the interpolation's noise can make it far too light.", "Coordinates of k are in the reciprocal axes of the conventional cell.", "The remaining notes are on the crystal's structure and ground state.", "In a crystal of molecules, the gap in r²SCAN+rVV10 was typically 35 to 45% narrower than by G₀W₀ in our tests."], "structure": {"cell": {"a": 3.69, "b": 7.848, "c": 10.603, "alpha": 73.91, "beta": 86.92, "gamma": 80.39}, "sites": [["C", "2i", -0.014, 0.4549, 0.2185], ["C", "2i", 0.0593, 0.6917, 0.675], ["C", "2i", 0.1057, 0.2105, 0.8777], ["C", "2i", 0.112, 0.1216, 0.3263], ["C", "2i", 0.1632, 0.3736, 0.7729], ["C", "2i", 0.3596, 0.353, 0.6614], ["C", "2i", 0.3972, 0.5069, 0.5608], ["H", "2i", 0.0962, 0.9651, 0.6642], ["H", "2i", 0.1546, 0.8805, 0.9646], ["H", "2i", 0.1415, 0.4355, 0.1327], ["H", "2i", 0.2733, 0.1177, 0.2378], ["H", "2i", 0.2898, 0.0643, 0.4117], ["H", "2i", 0.4775, 0.2218, 0.6512], ["O", "2i", 0.1126, 0.7606, 0.026], ["O", "2i", 0.2506, 0.0597, 0.8716], ["N", "2i", 0.2483, 0.6717, 0.5675]], "relaxed_in": "r²SCAN+rVV10", "starting_structure": "a measured one from the Crystallography Open Database"}, "values": {"electron_mass_mₑ": 3.1, "electron_masses_by_direction_mₑ": {"at 9° from [11−1]": 1.9, "at 19° from [1−10]": 3.8, "at 17° from a": 5.6}, "electron_density_of_states_mass_mₑ": 3.0, "effective_density_of_conduction_states_at_300_K_per_cm3": 1.3e+20, "conduction_bottom_at": "zone-boundary point k = (0.5, 0.5, 0)", "distance_to_the_next_conduction_band_eV": 0.18, "hole_mass_mₑ": 29, "hole_masses_by_direction_mₑ": {"at 2° from the normal to the bc plane": 15, "at 3° from b": 31, "at 2° from the normal to the ab plane": "over 50"}, "hole_density_of_states_mass_mₑ": 17, "effective_density_of_valence_states_at_300_K_per_cm3": 1.8e+21, "valence_top_at": "near k = (0.42, 0.15, 0.42)", "distance_to_the_next_valence_band_eV": 0.08}, "ground_state": {"method": "r²SCAN+rVV10", "program": "dft", "energy_above_hull_meV_per_atom": 181, "magnetic_order": "none"}, "notes_on_the_results": {"notes": ["Holes, whose edge lies at a point near k = (0.42, 0.15, 0.42): 15.1 mₑ at 2° from the normal to the bc plane, 30.6 at 3° from b and 250 at 2° from the normal to the ab plane, with a harmonic mean of 29.2. Their density-of-states mass, with all bands and valleys, is 17.3 mₑ. At the edge's own wavevector, the next band lies 0.20 eV lower. Among the states within 0.1 eV of the edge, that vertical distance falls to about 0.08 eV.", "The remaining notes are on the crystal's structure and ground state.", "Its volume ends 6% smaller than in the measured structure from which it began. The calculation leaves out thermal and zero-point expansion."], "on_the_method": {"known_error": "We have no test on crystals of molecules or on bands as narrow as its electrons' and holes', whose masses depend strongly on the functional, and whose real carriers often hop as small polarons."}}, "run_times": {"this_property": ["r²SCAN+rVV10 single point with band energies, 6 runs (32 atoms, 36 k-points): from 5 s (bands at 1 k-point) to 38 s (bands at 307 k-points) on 16 vCPUs, summing to 1.8 min.", "BoltzTraP2, band interpolation and Boltzmann transport (32 atoms, 5 bands, 573 irreducible k-points): 7 s on 4 vCPUs (Intel Xeon).", "Together these used 29 vCPU-minutes."]}}